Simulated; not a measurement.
{"material": "amorphous SiO₂/largely crystalline HfO₂ with an oxide layer of 75% Ga and 25% Tl", "family": "dipole layers between amorphous silica and largely crystalline hafnia", "design": {"dopant": "Tl", "codopant": "Ga", "share": 75}, "added_cations_1e14_per_cm2": {"Ga": 5.44, "Tl": 1.81}, "method": "Learned potentials made this structure. NEP89 quenched the two films, and PET-MAD relaxed them, and then, with every mass set to 25 u, melted the middle of the stack at 5000 K, held it at 3200 K for 4.5 ps, cooled it to 1400 K in 9 ps and then to 100 K, and relaxed it. r²SCAN at 500 eV (PAW, Γ point, dipole correction) then relaxed it for up to 12 steps, towards 0.12 eV/Å. Atoms tagged 0 stayed where the potentials put them, and those tagged 2 moved as one body. The undoped stacks' and crystalline oxides' values were calculated beforehand in the DFT code, with the same PAW files. A threshold shift is the vacuum step of a blank, which is the same stack with a layer of HfO₂, less this stack's.", "check_against_measurements": "This method missed its check: for six elements, differences between mean shifts were 0.32 V off, where 0.25 was allowed and predicting no change gives 0.44. That supports a large change's direction, and not its size. The other quantities are unchecked. No measured shift was compared for Ga. No measured shift was compared for Tl.", "limits": "There is no silicon channel, gate metal or fixed charge, and the layer was put at the interface by hand. The potentials have no explicit long-range electrostatics. PET-MAD's energies favour large dipoles more than r²SCAN's do, so it probably exaggerates differences between layers. The slab's free faces can set its gap. The melt's height is fixed by an assumed volume for each oxide, which the added thickness mostly repeats.", "note": "This is one small glass. Its step scatters from glass to glass by 0.6 to 1.2 V, depending on the layer, so only the mean of many is a prediction. A state's shares are as the DFT code divides it among the atoms, and another division would give other shares.", "zero_of_the_shifts": "The blank only adds HfO₂ to HfO₂, which should shift nothing, yet its vacuum step lies 0.26 ± 0.05 V from that of the stack with no layer, for an unknown cause. So the zero of these shifts is unsure by about that much, and those from the blank were mostly more negative than the measured ones.", "threshold_shift_of_all_cells_V": {"mean": -0.435, "standard_error": 0.077, "cells": 125, "mean_from_the_stack_with_no_layer": -0.174}, "r2SCAN": {"vacuum_step_hafnia_less_silica_eV": -1.374, "slab_gap_eV": 4.147, "highest_filled_state_shares": {"Si": 0.0, "O": 0.68, "Hf": 0.02, "Ga": 0.03, "Tl": 0.26}, "lowest_empty_state_shares": {"Si": 0.0, "O": 0.53, "Hf": 0.18, "Ga": 0.26, "Tl": 0.03}, "threshold_shift_V": -0.543, "largest_force_left_eV_per_angstrom": 0.099, "dopants": {"Ga": {"effective_coordination_number": 4.09, "oxygen_bond_angstrom": 1.86, "share_of_its_oxygens_on_Si": 0.1, "share_of_its_oxygens_on_Hf": 0.86}, "Tl": {"effective_coordination_number": 5.13, "oxygen_bond_angstrom": 2.861, "share_of_its_oxygens_on_Si": 0.38, "share_of_its_oxygens_on_Hf": 0.62}}, "Si_O_Si_bridges": 46, "oxygens_on_one_Si": 4, "O_O_bonds": 0}, "structure_from_the_learned_potentials": {"cell_angstrom": [10.5, 10.5, 29.0], "elements": "Si Si O O Si O Si O O O O O Si O O O Si O O O O Si O O Si O O O O O Si O O O O O O Si O O Si O O O Si O O O O O O Si O Si O O O Si O Si Si O Si Si Si Si Si O Si O Si O O O O Hf O Hf O O Hf O O Hf Hf Hf O Hf Hf O Hf O O O O O O O O Hf Hf O O O Hf Hf O Hf O O O O O Hf O O Hf Hf O O O Hf O O O O O Hf O O O Hf Hf O O O O Hf Hf Hf O O O O O Ga O O O O Ga O O Ga Ga Tl Ga Tl Ga O O O", "tags": "111011001010100101001111001110011000111011100111001000000111101000000110222122221111121121111222212122212212221121122211112111211122212211212121111111111111111111", "positions_angstrom": [[0.004, 7.638, 11.516], [9.903, 4.864, 11.442], [9.573, 7.653, 10.165], [8.092, 8.083, 7.925], [0.204, 2.888, 9.256], [9.695, 8.389, 12.689], [3.524, 4.917, 7.95], [3.116, 3.634, 7.006], [3.417, 5.815, 11.495], [4.098, 6.416, 5.458], [4.408, 3.439, 11.685], [0.769, 2.7, 6.029], [2.687, 9.004, 12.158], [2.774, 8.664, 6.428], [2.64, 6.227, 7.591], [7.652, 1.246, 9.829], [5.498, 5.743, 6.09], [10.476, 4.366, 9.982], [1.29, 6.825, 5.502], [4.812, 10.078, 6.022], [4.142, 7.932, 9.822], [3.177, 4.28, 11.065], [0.301, 6.098, 11.938], [5.703, 9.967, 10.289], [6.309, 0.128, 6.216], [5.06, 5.32, 7.597], [4.049, 8.031, 12.36], [1.92, 3.458, 11.652], [3.278, 4.395, 9.452], [6.863, 2.955, 7.66], [2.055, 2.389, 6.985], [5.216, 2.067, 9.511], [3.224, 10.12, 11.08], [10.346, 6.828, 7.844], [1.585, 2.335, 8.544], [8.13, 5.674, 8.938], [1.459, 8.294, 11.358], [6.859, 0.374, 10.976], [6.232, 1.6, 11.891], [6.619, 6.899, 6.034], [0.634, 2.479, 11.987], [0.101, 1.889, 10.547], [5.983, 6.396, 10.805], [3.594, 10.123, 8.457], [2.75, 7.057, 6.197], [8.374, 5.415, 11.492], [6.674, 3.896, 10.399], [7.831, 9.954, 11.815], [6.418, 1.572, 5.457], [9.166, 7.465, 5.603], [9.862, 5.252, 17.756], [3.431, 10.082, 6.851], [10.021, 4.987, 6.092], [7.791, 7.989, 6.317], [2.642, 0.963, 6.487], [6.151, 4.342, 5.483], [6.517, 0.387, 7.802], [4.471, 7.001, 11.13], [2.232, 9.505, 13.601], [4.176, 9.58, 9.866], [5.626, 2.778, 10.932], [9.66, 3.036, 8.012], [7.222, 5.407, 10.347], [9.029, 7.041, 8.764], [10.364, 6.546, 6.233], [6.956, 3.012, 6.026], [6.589, 1.735, 8.687], [8.534, 3.008, 5.63], [9.867, 3.431, 6.438], [9.994, 3.591, 12.452], [8.225, 8.982, 13.043], [7.341, 9.453, 5.764], [6.197, 7.45, 23.537], [8.589, 9.199, 21.529], [3.389, 0.45, 23.484], [6.924, 6.469, 14.717], [5.868, 2.2, 21.726], [10.006, 0.446, 22.015], [6.196, 0.45, 23.537], [3.34, 9.201, 21.527], [8.512, 5.727, 19.414], [8.554, 5.254, 14.915], [9.781, 0.507, 19.876], [5.887, 0.513, 18.243], [0.526, 0.498, 18.084], [7.341, 9.199, 23.114], [1.663, 2.267, 17.691], [8.993, 9.25, 16.175], [4.755, 7.45, 22.01], [9.799, 3.943, 19.918], [3.208, 9.256, 19.277], [2.895, 1.07, 15.158], [7.448, 9.909, 17.398], [5.868, 5.699, 21.725], [3.339, 2.201, 21.528], [0.947, 0.447, 23.54], [3.339, 5.703, 21.528], [5.52, 7.21, 16.039], [8.637, 3.951, 23.489], [3.98, 5.735, 15.696], [2.093, 5.697, 23.115], [6.196, 3.951, 23.538], [0.618, 9.198, 21.727], [6.868, 5.488, 18.014], [7.342, 5.699, 23.115], [2.092, 2.198, 23.115], [1.966, 4.102, 19.281], [7.342, 2.199, 23.115], [0.947, 3.948, 23.543], [3.388, 3.95, 23.483], [2.098, 7.34, 18.72], [4.236, 1.86, 17.699], [8.589, 2.201, 21.53], [8.353, 2.209, 19.475], [2.081, 9.602, 17.564], [3.389, 7.45, 23.486], [10.005, 7.448, 22.015], [4.756, 3.951, 22.011], [4.502, 0.493, 19.849], [7.219, 0.422, 19.738], [2.733, 7.205, 15.678], [3.105, 5.756, 19.416], [0.617, 5.698, 21.728], [4.8, 9.206, 17.991], [8.039, 7.436, 16.277], [4.461, 7.407, 19.835], [0.616, 2.198, 21.73], [5.729, 7.28, 18.036], [4.503, 3.897, 19.786], [7.373, 3.986, 19.963], [0.949, 7.448, 23.54], [2.094, 9.196, 23.114], [10.005, 3.947, 22.016], [9.695, 2.21, 17.937], [8.638, 7.45, 23.49], [8.638, 0.448, 23.488], [1.984, 0.493, 19.588], [8.506, 9.213, 19.448], [4.756, 0.451, 22.012], [3.092, 2.201, 19.365], [5.867, 9.201, 21.724], [2.975, 4.08, 15.852], [8.589, 5.702, 21.53], [9.645, 7.403, 19.947], [8.328, 9.844, 14.393], [3.007, 2.38, 16.332], [0.697, 1.409, 13.134], [0.13, 0.127, 15.903], [9.902, 9.295, 18.031], [7.165, 7.782, 13.268], [9.47, 6.164, 16.204], [0.032, 7.668, 16.047], [6.761, 2.375, 18.045], [1.347, 0.382, 14.497], [1.632, 7.921, 16.915], [8.405, 2.732, 14.475], [6.027, 3.979, 18.702], [4.541, 9.675, 14.916], [0.344, 3.702, 18.355], [5.405, 5.287, 14.343], [4.286, 5.714, 17.782], [7.26, 7.616, 19.278]]}, "structure_after_r2SCAN": {"cell_angstrom": [10.5, 10.5, 29.0], "elements": "Si Si O O Si O Si O O O O O Si O O O Si O O O O Si O O Si O O O O O Si O O O O O O Si O O Si O O O Si O O O O O O Si O Si O O O Si O Si Si O Si Si Si Si Si O Si O Si O O O O Hf O Hf O O Hf O O Hf Hf Hf O Hf Hf O Hf O O O O O O O O Hf Hf O O O Hf Hf O Hf O O O O O Hf O O Hf Hf O O O Hf O O O O O Hf O O O Hf Hf O O O O Hf Hf Hf O O O O O Ga O O O O Ga O O Ga Ga Tl Ga Tl Ga O O O", "tags": "111011001010100101001111001110011000111011100111001000000111101000000110222122221111121121111222212122212212221121122211112111211122212211212121111111111111111111", "positions_angstrom": [[0.177, 7.673, 11.419], [9.976, 4.896, 11.442], [9.651, 7.664, 10.134], [8.092, 8.083, 7.925], [0.212, 2.899, 9.255], [9.991, 8.552, 12.569], [3.524, 4.917, 7.95], [3.116, 3.634, 7.006], [3.534, 5.85, 11.477], [4.098, 6.416, 5.458], [4.463, 3.457, 11.702], [0.769, 2.7, 6.029], [2.842, 9.017, 12.104], [2.774, 8.664, 6.428], [2.64, 6.227, 7.591], [7.697, 1.279, 9.797], [5.498, 5.743, 6.09], [10.495, 4.385, 9.966], [1.29, 6.825, 5.502], [4.812, 10.078, 6.022], [4.257, 7.947, 9.773], [3.259, 4.319, 11.061], [0.394, 6.136, 11.89], [5.816, 9.963, 10.259], [6.309, 0.128, 6.216], [5.06, 5.32, 7.597], [4.214, 8.064, 12.313], [1.979, 3.541, 11.624], [3.322, 4.407, 9.452], [6.863, 2.955, 7.66], [2.055, 2.389, 6.985], [5.24, 2.083, 9.534], [3.36, 10.153, 11.051], [10.346, 6.828, 7.844], [1.585, 2.335, 8.544], [8.13, 5.674, 8.938], [1.666, 8.262, 11.258], [6.95, 0.394, 10.964], [6.279, 1.582, 11.886], [6.619, 6.899, 6.034], [0.724, 2.542, 11.971], [0.147, 1.919, 10.564], [6.084, 6.416, 10.807], [3.594, 10.123, 8.457], [2.75, 7.057, 6.197], [8.448, 5.444, 11.503], [6.738, 3.891, 10.44], [7.977, 10.041, 11.805], [6.418, 1.572, 5.457], [9.166, 7.465, 5.603], [10.635, 5.403, 17.603], [3.431, 10.082, 6.851], [10.021, 4.987, 6.092], [7.791, 7.989, 6.317], [2.642, 0.963, 6.487], [6.151, 4.342, 5.483], [6.517, 0.387, 7.802], [4.586, 7.026, 11.086], [2.425, 9.536, 13.544], [4.281, 9.595, 9.828], [5.68, 2.779, 10.959], [9.66, 3.036, 8.012], [7.288, 5.397, 10.368], [9.029, 7.041, 8.764], [10.364, 6.546, 6.233], [6.956, 3.012, 6.026], [6.589, 1.735, 8.687], [8.534, 3.008, 5.63], [9.867, 3.431, 6.438], [10.078, 3.63, 12.452], [8.542, 9.126, 13.004], [7.341, 9.453, 5.764], [6.977, 7.601, 23.382], [9.37, 9.35, 21.374], [4.17, 0.6, 23.329], [7.595, 6.481, 14.643], [6.648, 2.351, 21.571], [10.787, 0.597, 21.86], [6.977, 0.601, 23.382], [4.12, 9.352, 21.372], [9.284, 5.884, 19.259], [9.272, 5.327, 14.821], [10.533, 0.659, 19.719], [6.622, 0.653, 18.102], [1.234, 0.628, 17.957], [8.121, 9.35, 22.959], [2.374, 2.396, 17.569], [9.656, 9.367, 16.043], [5.535, 7.601, 21.855], [10.575, 4.091, 19.765], [3.95, 9.402, 19.112], [3.425, 1.242, 14.909], [8.156, 10.005, 17.298], [6.648, 5.85, 21.57], [4.119, 2.352, 21.373], [1.728, 0.598, 23.385], [4.119, 5.854, 21.373], [6.214, 7.319, 15.902], [9.418, 4.102, 23.334], [4.651, 5.836, 15.617], [2.873, 5.848, 22.96], [6.977, 4.102, 23.384], [1.398, 9.349, 21.572], [7.634, 5.632, 17.849], [8.122, 5.85, 22.96], [2.873, 2.348, 22.96], [2.731, 4.25, 19.124], [8.122, 2.35, 22.96], [1.727, 4.099, 23.388], [4.168, 4.101, 23.328], [2.859, 7.48, 18.567], [4.936, 1.949, 17.5], [9.369, 2.352, 21.376], [9.089, 2.363, 19.331], [2.787, 9.745, 17.405], [4.169, 7.601, 23.331], [10.785, 7.598, 21.86], [5.536, 4.102, 21.856], [5.262, 0.65, 19.692], [7.965, 0.58, 19.596], [3.451, 7.358, 15.56], [3.861, 5.899, 19.283], [1.397, 5.849, 21.573], [5.528, 9.348, 17.834], [8.736, 7.531, 16.164], [5.226, 7.551, 19.681], [1.397, 2.349, 21.575], [6.486, 7.43, 17.886], [5.273, 4.031, 19.633], [8.137, 4.144, 19.814], [1.729, 7.598, 23.385], [2.874, 9.347, 22.959], [10.785, 4.098, 21.861], [10.404, 2.373, 17.779], [9.418, 7.601, 23.335], [9.419, 0.599, 23.333], [2.742, 0.631, 19.438], [9.233, 9.353, 19.307], [5.537, 0.602, 21.857], [3.844, 2.339, 19.203], [6.648, 9.352, 21.569], [3.614, 4.206, 15.788], [9.369, 5.853, 21.375], [10.412, 7.547, 19.792], [8.775, 9.977, 14.347], [3.675, 2.468, 16.158], [0.901, 1.514, 13.142], [0.702, 0.312, 15.836], [10.614, 9.409, 17.892], [7.558, 7.871, 13.26], [10.193, 6.301, 16.049], [0.732, 7.823, 15.882], [7.484, 2.522, 17.903], [1.831, 0.559, 14.379], [2.314, 8.064, 16.782], [9.087, 2.759, 14.903], [6.788, 4.143, 18.549], [4.977, 9.601, 14.722], [1.101, 3.846, 18.196], [6.094, 5.271, 14.344], [5.048, 5.835, 17.658], [8.018, 7.741, 19.139]]}, "run_times": ["melt and quench of 2 cells with the learned potential PET-MAD, 64 runs (162 atoms): 3,101 to 7,456 s each on 4 vCPUs (AMD EPYC, Intel Xeon).", "r²SCAN relaxation, 126 runs (162 atoms): 112 to 1,014 s each on 16 vCPUs (AMD EPYC, Intel Xeon).", "HSE06 single point, 4 runs (162 atoms): 435 to 557 s each on 16 vCPUs (AMD EPYC)."]}